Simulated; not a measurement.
{"formula": "CrSbTe", "space_group": "P2_13", "property": "lattice thermal conductivity", "of": {"temperature_K": 600}, "method": {"name": "the phonons' Boltzmann equation with three-phonon, four-phonon and isotope scattering but none by spins, and wave-like tunnelling between branches, on forces from r²SCAN", "program": "The DFT code, phono3py 4.13 and FourPhonon 1.3, with our own scripts for the force constants", "known_error": "In our test of r²SCAN near 300 K on 44 crystals that are bonded in three dimensions, it lay typically 13% above single crystals' measured values and 50% above polycrystals', and one in ten was off by a factor of 2. None of those was a metal or a magnet, or held hydrogen."}, "notes": ["The crystal is taken as perfectly ordered, and any mixing of its elements on one kind of site, as in a solid solution, would usually lower the conductivity, and greatly if their masses differ widely.", "The conductivity is a mean over directions, for the perfect lattice as it is at 0 K, whether or not that survives to this temperature.", "The forces are those of the ferromagnetic state that was calculated, at 0 K. Heat that the spins carry is left out, and so is their scattering of phonons. That scattering would lower the lattice's part, above all where the spins are disordered. In our test at 300 K, MnF₂, MnO and MnTe, and NiO and Fe₂O₃ with a U, came out at 0.7 to 1.4 times their measured conductivities, but Cr₂O₃ at 3.4 times.", "The strongest bonds set the cubic forces' share, which says little of a loosely held atom.", "The carriers' medians are weighted by the heat that each mode carries, and that of the free path needn't be the product of the other two. These medians follow whichever modes still carry the heat, so more scattering can raise them.", "Branches are counted from the lowest at each wavevector.", "The phonons' mesh has 729 wavevectors, and a listed mode's share of the heat is that of all its equivalent wavevectors together. The modes nearest Γ also stand for the longer waves that the mesh misses, so their shares, and those of the lowest frequencies, depend on the mesh.", "Tunnelling between branches is in the conductivity, and is left out of the shares of the heat and of the medians.", "The grains' walls are taken to scatter every phonon.", "The heat capacity and the diffusivity too are the vibrations' alone.", "Wavevectors q are in the reciprocal axes of the conventional cell.", "The values leave out spin–orbit coupling.", "The remaining notes are on the crystal's structure and ground state.", "r²SCAN can choose the wrong magnetic order, or give one to a crystal that really has none."], "caution": "Some of these results are doubtful; see the notes after them.", "values": {"conductivity_W_per_m_K": 6.7, "isotopically_pure_conductivity_W_per_m_K": 6.9, "conductivity_in_100_nm_grains_W_per_m_K": 4.1, "frequency_below_which_heat_is_carried_in_100_nm_grains_cm-1": {"50%": 61, "90%": 90}, "percent_of_heat_by_the_lowest_three_branches_in_100_nm_grains": 69, "lattice_thermal_diffusivity_mm2_per_s": 4.1, "isochoric_heat_capacity_MJ_per_m3_K": 1.65, "heat_carriers": {"median_free_path_nm": 60, "median_speed_km_per_s": 2.0, "median_lifetime_ps": 31, "percent_of_heat_capacity_that_carries_half_the_heat": 2.1}, "frequency_below_which_heat_is_carried_cm-1": {"50%": 55, "90%": 83}, "percent_of_heat_by_frequency_cm-1": {"0 to 20": 3, "20 to 30": 8, "30 to 40": 17, "40 to 50": 13, "50 to 60": 17, "60 to 70": 18, "70 to 80": 10, "80 to 90": 6, "90 to 100": 3, "over 100": 4}, "percent_of_heat_by_branch": {"1": 27, "2": 25, "3": 25, "4": 7, "5": 5, "6": 2, "7 to 36": 10}, "modes_that_carry_the_most_heat": [{"branch": 3, "at": "q = (1/9, 1/9, 0)", "equivalent_wavevectors": 12, "frequency_cm-1": 33, "speed_km_per_s": 4.0, "lifetime_ps": 62, "percent_of_heat": 5.4}, {"branch": 3, "at": "q = (1/9, 0, 0)", "equivalent_wavevectors": 6, "frequency_cm-1": 25, "speed_km_per_s": 4.3, "lifetime_ps": 48, "percent_of_heat": 2.9}, {"branch": 3, "at": "q = (2/9, 1/9, 1/9)", "equivalent_wavevectors": 24, "frequency_cm-1": 55, "speed_km_per_s": 3.5, "lifetime_ps": 27, "percent_of_heat": 2.7}, {"branch": 3, "at": "q = (2/9, 2/9, 1/9)", "equivalent_wavevectors": 24, "frequency_cm-1": 65, "speed_km_per_s": 3.0, "lifetime_ps": 32, "percent_of_heat": 2.2}, {"branch": 3, "at": "q = (1/9, 1/9, 1/9)", "equivalent_wavevectors": 8, "frequency_cm-1": 40, "speed_km_per_s": 3.9, "lifetime_ps": 42, "percent_of_heat": 2.1}, {"branch": 1, "at": "q = (2/9, 1/9, 1/9)", "equivalent_wavevectors": 24, "frequency_cm-1": 34, "speed_km_per_s": 2.3, "lifetime_ps": 47, "percent_of_heat": 2.1}, {"branch": 2, "at": "q = (2/9, 1/9, 1/9)", "equivalent_wavevectors": 24, "frequency_cm-1": 35, "speed_km_per_s": 2.4, "lifetime_ps": 40, "percent_of_heat": 2.0}, {"branch": 1, "at": "q = (1/9, 1/9, 0)", "equivalent_wavevectors": 12, "frequency_cm-1": 19, "speed_km_per_s": 2.4, "lifetime_ps": 46, "percent_of_heat": 1.5}], "heat_capacity_weighted_anharmonic_linewidth_percent_of_frequency": 1.4, "cubic_forces_at_classical_thermal_displacements_percent_of_harmonic": 24, "four_phonon_percent_of_heat_carrying_phonons_scattering": 13, "tunnelling_percent_of_conductivity": 2}, "structure": {"cell": {"a": 6.674}, "sites": [["Cr", "4a", 0.2494, 0.2494, 0.2494], ["Sb", "4a", 0.6262, 0.6262, 0.6262], ["Te", "4a", 0.8705, 0.8705, 0.8705]], "relaxed_in": "r²SCAN", "starting_structure": "a guess, made by putting other elements into a known structure and scaling its cell"}, "ground_state": {"method": "r²SCAN", "program": "dft", "energy_above_hull_meV_per_atom": 39, "magnetic_order": "ferromagnetic"}, "notes_on_the_results": {"notes": ["The force constants were fitted to the forces in 90 randomly displaced supercells, without the long-range forces of Born charges, which couldn't be calculated.", "The conductivity would be 17% higher without four-phonon scattering, and unchanged in the relaxation-time approximation.", "Our own correction for the longest sound waves, which phono3py's mesh samples poorly, gives 7% of the conductivity.", "By the fitted force constants, the lowest optical mode at Γ is 74 cm⁻¹, with 45% of its kinetic energy on Sb, 43% on Te and 12% on Cr; and the lowest mode of the waves that double the cell, at X, is 54 cm⁻¹, moving the atoms mostly across the wavevector, with 43% of its kinetic energy on Sb, 43% on Te and 14% on Cr. A mode can be low because its atoms are heavy, so these shares needn't show which atom is held most loosely.", "A separate calculation of its harmonic spectrum, by frozen waves, found no imaginary mode at its own wavevectors.", "The remaining notes are on the crystal's structure and ground state.", "Without a U, the gap in r²SCAN of a compound with moments on an open d shell can be several times too narrow."]}, "run_times": {"this_property": ["Drawing of randomly displaced supercells: 2 s on 4 vCPUs (AMD EPYC).", "r²SCAN single point, 94 runs (spin-polarised): from 16 s (36 atoms, 9 k-points) to 77 s (60 atoms, 12 k-points) on 16 vCPUs, summing to 58 min.", "PBEsol+U single point, 13 runs (12 atoms, spin-polarised): from 7 s (3×3×3 k-mesh, light settings) to 42 s (432 k-points) on 4 vCPUs (AMD EPYC), summing to 3.9 min.", "PBEsol+U search for the lowest filling of the orbitals, 2 runs (12 atoms, 3×3×3 k-mesh, spin-polarised, light settings): 10 s to 3.2 min each on 4 vCPUs (AMD EPYC).", "PBEsol+U relaxation (12 atoms, 128 k-points, spin-polarised, 5 steps): 19 s on 16 vCPUs (AMD EPYC).", "PBEsol+U single point with band energies, 3 runs (12 atoms, 432 k-points, spin-polarised): from 26 s (bands at 59 k-points) to 55 s (bands at 165 k-points) on 16 vCPUs, summing to 1.9 min.", "PBEsol+U single point with band energies, 2 runs (12 atoms, 432 k-points, spin-polarised): 52 s (bands at 7 k-points) and 54 s (bands at 9 k-points) on 4 vCPUs (AMD EPYC).", "phono3py and FourPhonon, phonon Boltzmann transport with three-phonon scattering and randomly sampled four-phonon processes, after a fit of force constants to given forces (12 atoms, 729 three-phonon q-points): 1.7 min on 16 vCPUs (AMD EPYC).", "Together these used 17 vCPU-hours."]}}